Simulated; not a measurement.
{"formula": "Na2ZnH4", "space_group": "Pnma", "property": "refractive index and optical absorption", "method": {"name": "r²SCAN by independent particles, moved to HSE06's gap, without excitons, local fields, phonons or spin–orbit coupling", "program": "dft", "known_error": "In our tests on 54 crystals with direct gaps over 1.2 eV, it missed the refractive index measured below the gap by 3% on average, while Abbe numbers were about a quarter too high, and absorption near the edge was often only half the measured."}, "notes": ["The remaining notes are on the crystal's structure and ground state.", "The gap in r²SCAN is typically 20 to 30% too narrow, by our tests."], "structure": {"cell": {"a": 6.806, "b": 5.421, "c": 9.364}, "sites": [["Na", "4c", -0.0157, 0.25, 0.1925], ["Na", "4c", 0.3314, 0.25, 0.9247], ["Zn", "4c", 0.2833, 0.25, 0.6003], ["H", "4c", 0.01, 0.25, 0.9485], ["H", "4c", 0.142, 0.25, 0.458], ["H", "8d", 0.2378, 0.0062, 0.6966]], "relaxed_in": "r²SCAN", "starting_structure": "a guess, made by putting other elements into another crystal's structure, and relaxing or resizing it with learned potentials"}, "values": {"refractive_index_at_long_wavelengths": 1.77, "electronic_permittivity": 3.12, "refractive_index_at_589_nm": 1.82, "refractive_index_at_589_nm_by_polarisation": {"along a": 1.81, "along b": 1.82, "along c": 1.82}, "birefringence_at_long_wavelengths": 0.015, "birefringence_at_589_nm": 0.017, "abbe_number": 22, "onset_of_direct_absorption_at_1_per_μm_eV": 5.17, "onset_above_band_gap_eV": 0.52, "onset_of_direct_absorption_at_10_per_μm_eV": 5.71, "direct_absorption_at_589_nm_per_μm": 0, "efficiency_of_an_ideal_solar_cell_0.5_μm_thick_by_direct_absorption_percent": 0.0}, "ground_state": {"method": "r²SCAN", "program": "dft", "energy_above_hull_meV_per_atom": 0, "magnetic_order": "none"}, "notes_on_the_results": {"notes": ["Every transition is moved up by 0.59 eV, which makes the least direct gap 4.70 eV, as in HSE06. The band gap in HSE06 is 4.65 eV, and without phonons nothing is absorbed between the two.", "The transition across r²SCAN's least direct gap, at Γ, is forbidden or nearly so: its Kane energy 2|p|²/m is under 0.01 eV. The first transition at that point whose mean Kane energy is 1 eV or more lies 0.74 eV higher.", "Direct absorption that is under 1 per μm, but can still matter in a thick piece, begins at the least direct gap of 4.70 eV.", "The polarisations' onsets lie close together: their spread, from where one reaches 1 per μm to where all do, is 0.07 eV.", "Up to 12 eV, the mean ε₂, smoothed by 0.1 eV, has a peak of 8.7 at 6.5 eV.", "The onsets share the error of HSE06's gap. In our tests on crystals other than halides to which it gave 4 to 6 eV, HSE06 missed 14 measured band gaps by 0.4 eV on average, nearly always too narrow, and 28 edges of absorption by as much, either way."]}, "run_times": {"this_property": ["HSE06 single point with band energies (28 atoms, 18 k-points, bands at 6 k-points): 15 s on 16 vCPUs (Intel Xeon).", "r²SCAN single point with independent-particle optics (28 atoms, 48 k-points, 24-point k-mesh for the optics, 146 bands, k·p interpolation between the k-points): 2.0 min on 4 vCPUs (Intel Xeon).", "r²SCAN single point with independent-particle optics (28 atoms, 48 k-points, 1 k-point for the optics, 46 empty bands): 23 s on 4 vCPUs (Intel Xeon).", "Together these used 13 vCPU-minutes."]}}